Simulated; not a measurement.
{"subject": "Diffusion of one Co adatom on two layers of pseudomorphic Ni on Co(0001)", "series": ["Adatoms on two layers of pseudomorphic Ni on Co(0001), in which the adatom changes", "Co adatoms on Co(0001), with a pseudomorphic cap beneath them, in which the cap changes"], "substrate": "The cell has Co₄₈Ni₃₂ and one adatom, in 10.06 × 10.06 Å at 60°, and is 24.0 Å high. It was cut from the hcp crystal (a = 2.516 Å in RPBE, and r²SCAN+rVV10's c/a of 1.626), with close-packed rows along x, and its lowest 32 atoms are held. The added element's arrangement is a chosen model, begun on the sites that continue the metal's own stacking, and wasn't compared with others, such as mixed, clustered or misfitted ones. In RPBE the slab's moments of over 0.3 μB are all parallel. The clean slab was relaxed in each semilocal method, also from one random shake, which found nothing lower by over 0.02 eV. No other reconstruction was tried, whatever the real face does.", "method": {"RPBE": "Plane-wave PAW in the DFT code, with a cutoff of 420 eV (the middle of a smooth one), 3 × 3 k-points centred on Γ, Gaussian smearing of 0.15 eV extrapolated to zero, and a dipole correction. Spin is collinear, with a free moment. Each site and saddle is converged to 0.03 eV/Å on DFT's own forces, and each saddle's DFT curvature along its path is negative or nearly zero, unless a doubt says otherwise. Forces had an SCF tolerance of 1e-6 eV an atom, which is looser than the default. Each energy had the default, and the program's search for lower electronic states. In a magnetic slab that search keeps the order of the slab's moments.", "r²SCAN+rVV10": "Converged in the same way at its own lattice constant (-2.1%), with a cutoff of 510 eV. Its points began at RPBE's, and it had no search of its own for other sites or paths.", "search": "The learned potential PET-OMat-S v1.0.0, corrected to this case's 12 RPBE points, proposed the structures. From 6 unlike places it found 2 sites and traced 2 paths between sites, and 4 exchanges with one surface atom, of which DFT followed the lowest if it came within about 0.6 eV of the hops. Every energy here is DFT's, but which sites a saddle joins, and the stability of each point in other directions, rest on that corrected potential. An exchange that DFT didn't follow can still end far below the adatom's lowest site.", "left_out": "The energies have no zero-point or thermal part, and no spin–orbit coupling. The cell is neutral, and the surface has no defects but those named."}, "known_errors": ["No measurement on a strained, capped, alloyed or partly covered metal was compared. Against 87 measured barriers on flat faces, mostly of metals, r²SCAN+rVV10's median error is 26% (0.08 eV), more often too high than too low, which misses our mark of 20%. Between cases that share an adatom or a substrate and differ by over 0.1 eV, it has the right order in 169 of 186 pairs, with a mean error of 47% of the mean difference. The measurements have errors too, and those of different laboratories sometimes differ severalfold. On the 67 that all three have, the median errors are 25% in r²SCAN+rVV10, 26% in PBEsol and 19% in RPBE.", "Against 26 measured adsorption energies of metal atoms, nearly all on metals, r²SCAN+rVV10's median error is 26% (0.53 eV; always guessing the measured median gives 15%), and it binds too strongly in 21. That misses our mark of 10%.", "A harder search from other starts, begun on another potential, was made for 24 random cases of this sort. It changed none of 31 barriers by over 0.03 eV, and 2 more had a value in only one of the searches. Rearranged structures are only met by chance, and it met one over 0.1 eV below the usual search's lowest in 1 of those cases. In one its lowest site was 1.6 eV (20%) higher.", "In 15 random cases on flat metals, two more layers with a finer k-mesh and more vacuum changed barriers by a mean of 0.01 eV (2% of their mean size) and at most 0.03 eV, and adsorption energies by a mean of 0.04 eV (1% or less of their mean size) and at most 0.14 eV. In 1 case the larger cell gave no barrier. In one more the two cells' lowest sites were unlike structures, 2.8 eV apart.", "In 11 random cases on flat metals, a wider cell changed barriers by a mean of 0.01 eV (3% of their mean size) and at most 0.07 eV, and adsorption energies by a mean of 0.04 eV (1% of their mean size) and at most 0.11 eV. In one more the two cells' lowest sites were unlike structures, 1.1 eV apart."], "meanings": "An adsorption energy is from the clean slab and the free atom, and is negative where the atom binds. A barrier for hopping is the highest saddle on the lowest route that was found from the adatom's lowest site to a copy of it, less that site's energy. A structure counts as rearranged, and not as a site, if an atom of the slab has left its place, or if the adatom lies over 2 Å below where it would touch the slab from above (by covalent radii).", "energies_eV": {"barrier for hopping, in the easiest direction": {"RPBE": 0.093, "r²SCAN+rVV10": 0.073}, "adsorption energy": {"RPBE": -3.2, "r²SCAN+rVV10": -3.677}}, "rates_per_second": {"about": "At 25, 100, 250 and 400 °C, for crossing one copy of that saddle from the site that its barrier counts from, by transition-state theory with no tunnelling or recrossing. Every method takes RPBE's prefactors, which treat the adatom alone, on a held slab, as a quantum harmonic oscillator. The prefactors haven't been checked against measurements, and an error of 0.1 eV in a barrier changes a rate 49-fold at 25 °C and 5.6-fold at 400 °C.", "hopping, in the easiest direction": {"prefactor": "2.4e12, 2.4e12, 2.4e12, 2.4e12 (from vibrations of 3.3, 3.3 and 6.0 THz at the site, and 4.3 and 6.3 THz across the saddle)", "note": "The barrier is under 3 kT from 25 °C in r²SCAN+rVV10, and from 100 °C in RPBE. The motion is then no longer by separate hops, and the rate is only a scale.", "RPBE": "6.6e10, 1.4e11, 3.1e11, 4.9e11", "r²SCAN+rVV10": "1.4e11, 2.5e11, 4.8e11, 6.9e11", "fastest_over_slowest": "2.2, 1.9, 1.6, 1.4"}}, "routes_in_RPBE": {"barrier for hopping, in the easiest direction": "Routes of this height span the whole plane. On the corrected potential one of them has 2 moves, of 1.5 and 1.5 Å, and advances by (-1.3, 2.2) Å."}, "sites_and_saddles_in_RPBE": {"lowest site": {"place": "an hcp hollow (above an atom of the second layer)", "nearest_neighbours_A": "3 Ni at 2.27", "height_over_the_clean_slab's_outermost_atom_A": 1.72, "most_displaced_atom_of_the_slab": "Ni, by 0.07 Å", "adatom's_Bader_charge_e": 0.19, "adatom's_Hirshfeld_moment_muB_along_the_top_layer's": 2.22, "change_in_the_work_function_eV": -0.48, "atoms_around_the_adatom_A": "Co 0.00 0.00 0.00; Ni -1.31 0.76 -1.70; Ni 1.31 0.76 -1.70; Ni 0.00 -1.51 -1.70; Ni 0.00 2.90 -1.69; Ni -2.52 -1.45 -1.69; Ni 2.52 -1.45 -1.69; Ni 0.00 0.00 -3.76"}, "saddle of the hop": {"energy_over_the_lowest_site_eV": 0.093, "place": "a bridge", "nearest_neighbours_A": "2 Ni at 2.22, 1 Ni at 2.58", "height_over_the_clean_slab's_outermost_atom_A": 1.71, "most_displaced_atom_of_the_slab": "Ni, by 0.12 Å", "adatom's_Bader_charge_e": 0.19, "adatom's_Hirshfeld_moment_muB_along_the_top_layer's": 2.23, "change_in_the_work_function_eV": -0.48, "adatom's_rough_share_of_the_motion_along_the_path": 0.95, "atoms_around_the_adatom_A": "Co 0.00 0.00 0.00; Ni -1.37 -0.09 -1.74; Ni 1.37 -0.09 -1.74; Ni 0.00 2.03 -1.60; Ni 0.00 -2.21 -1.61; Ni -2.54 2.10 -1.69; Ni 2.54 2.10 -1.69; Ni -2.54 -2.28 -1.70; Ni 2.54 -2.28 -1.70; Ni 0.00 -0.82 -3.75; Ni -3.80 -0.10 -1.71; Ni 3.80 -0.10 -1.71; Ni -1.26 1.36 -3.75; Ni 1.26 1.36 -3.75"}, "other site 1": {"energy_over_the_lowest_site_eV": 0.037, "place": "an fcc hollow (above no atom of the second layer)", "nearest_neighbours_A": "3 Ni at 2.28", "height_over_the_clean_slab's_outermost_atom_A": 1.75, "most_displaced_atom_of_the_slab": "Ni, by 0.06 Å", "adatom's_Bader_charge_e": 0.19, "adatom's_Hirshfeld_moment_muB_along_the_top_layer's": 2.22, "change_in_the_work_function_eV": -0.49, "atoms_around_the_adatom_A": "Co 0.00 0.00 0.00; Ni 1.30 -0.75 -1.71; Ni -1.30 -0.75 -1.71; Ni 0.00 1.50 -1.71; Ni 0.00 -2.91 -1.72; Ni -2.52 1.45 -1.72; Ni 2.52 1.45 -1.72; Ni 0.00 -1.45 -3.79; Ni 1.26 0.73 -3.79; Ni -1.26 0.73 -3.79"}}, "clean_surface": {"work_function_eV": {"RPBE": 4.87, "r²SCAN+rVV10": 4.99}, "top_layer's_d_band_centre_from_the_Fermi_level_eV": {"RPBE": {"Ni": -1.35}}, "largest_Hirshfeld_moment_of_an_atom_muB": {"RPBE": 1.79, "r²SCAN+rVV10": 1.83}}, "free_atom": {"moment_muB": {"RPBE": 3.0, "r²SCAN+rVV10": 3.0}}, "run_times": ["r²SCAN+rVV10 relaxation of a bulk metal in the DFT code (2 atoms): 14 s on 8 vCPUs (AMD EPYC).", "r²SCAN+rVV10 relaxation of a clean slab (80 atoms): 451 s on 16 vCPUs (AMD EPYC).", "RPBE relaxation of a bulk metal in the DFT code (2 atoms): 13 s on 8 vCPUs (AMD EPYC).", "RPBE relaxation of a clean slab, 2 runs (80 atoms): 39 to 226 s each on 16 vCPUs (AMD EPYC).", "search for sites and paths on the learned potential PET-OMat-S v1.0.0 (81 atoms): 85 s on 8 vCPUs (AMD EPYC).", "RPBE single points that steer the search in the DFT code, 3 runs (81 atoms): 153 to 300 s each on 16 vCPUs (Intel Xeon, Intel Xeon 6975P-C, Intel Xeon Platinum 8488C).", "search for sites and paths on the learned potential PET-OMat-S v1.0.0, corrected to the DFT points so far, 5 runs (81 atoms): 75 to 200 s each on 8 vCPUs (AMD EPYC, Intel Xeon).", "RPBE points that settle a minimum, and its search for lower states, in the DFT code, 2 runs (81 atoms): 368 to 440 s each on 16 vCPUs (AMD EPYC, Intel Xeon).", "RPBE points that settle a saddle, and its search for lower states, in the DFT code (81 atoms): 807 s on 16 vCPUs (Intel Xeon).", "RPBE single point of a clean slab, with the search for lower states, in the DFT code (80 atoms): 274 s on 16 vCPUs (AMD EPYC).", "RPBE states of a free atom in the DFT code (1 atoms): 30 s on 8 vCPUs (AMD EPYC).", "RPBE single points for the adatom's vibrations in the DFT code, 2 runs (81 atoms): 626 to 733 s each on 16 vCPUs (Intel Xeon).", "r²SCAN+rVV10 single point of a clean slab, with the search for lower states, in the DFT code (80 atoms): 1,015 s on 16 vCPUs (Intel Xeon).", "r²SCAN+rVV10 states of a free atom in the DFT code (1 atoms): 152 s on 8 vCPUs (AMD EPYC).", "r²SCAN+rVV10 points that settle a minimum, and its search for lower states, in the DFT code, 2 runs (81 atoms): 777 to 815 s each on 16 vCPUs (AMD EPYC).", "r²SCAN+rVV10 points that settle a saddle, and its search for lower states, in the DFT code (81 atoms): 3,392 s on 16 vCPUs (Intel Xeon 6975P-C)."]}